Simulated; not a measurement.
{"formula": "Y3IrPtIn3", "space_group": "P-6", "property": "plasma frequency and Fermi velocity", "method": {"name": "r²SCAN", "program": "The DFT code and BoltzTraP2 26.3.1", "known_error": "In our tests on 28 metals, its plasma frequencies missed the measured ones by 13% in the median and were mostly too high, most of all in the magnets Fe and FeSn, at 1.7 and 2.6 times the measured."}, "notes": ["BoltzTraP2 interpolated the bands from 338 irreducible k-points. The sums over the Fermi surface are at 300 K, without spin–orbit coupling. The plasma frequency is Drude's, unscreened. All electrons are taken to have one mean free path λ, which isn't calculated. Correlations that make electrons heavier are left out."], "values": {"plasma_frequency_eV": 4.16, "rms_fermi_velocity_1e5_m_per_s": 5.37, "resistivity_times_mean_free_path_1e-16_ohm_m2": 16.3, "lowest_plasma_frequency_eV": 3.72, "highest_plasma_frequency_eV": 4.93, "resistivity_times_mean_free_path_along_best_axis_1e-16_ohm_m2": 12.1, "resistivity_times_mean_free_path_along_worst_axis_1e-16_ohm_m2": 19.6}, "structure": {"cell": {"a": 7.638, "c": 3.66}, "sites": [["Y", "3j", 0.0841, 0.3257, 0], ["Ir", "1b", 0, 0, 0.5], ["Pt", "1d", "1/3", "2/3", 0.5], ["In", "3k", 0.433, 0.3322, 0.5]], "relaxed_in": "r²SCAN", "starting_structure": "a calculated one from the Open Quantum Materials Database"}, "ground_state": {"method": "r²SCAN", "program": "dft", "energy_above_hull_meV_per_atom": 26, "magnetic_order": "none"}, "notes_on_the_results": {"notes": ["The plasma frequency is 3.72 eV in the ab plane and 4.93 along c, with a root mean square of 4.16. On their own k-mesh, these sums have 0.53 states per eV and atom at the Fermi level.", "The resistivity times λ is 19.6 × 10⁻¹⁶ Ω m² in the ab plane and 12.1 along c, with a harmonic mean of 16.3."]}, "run_times": {"this_property": ["r²SCAN single point with band energies (8 atoms, 275 k-points, bands at 56 k-points): 15 s on 4 vCPUs (AMD EPYC).", "r²SCAN single point with band energies, 4 runs (8 atoms, 275 k-points): from 11 s (bands at 140 k-points) to 21 s (bands at 320 k-points) on 16 vCPUs (AMD EPYC), summing to 64 s.", "BoltzTraP2, band interpolation and Boltzmann transport, 3 runs (8 atoms, 6 bands): from 4 s (56 irreducible k-points) to 6 s (338 irreducible k-points) on 4 vCPUs (AMD EPYC), summing to 14 s.", "Together these used 19 vCPU-minutes."]}}